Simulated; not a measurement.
{"formula": "Ba2SmSbO6", "space_group": "Fm-3m", "property": "relaxed structure and formation energy", "method": {"name": "r²SCAN", "program": "our DFT code", "known_error": "On compounds of trivalent lanthanides with 4f in the core in our tests, it missed measured volumes by 1.5% and five formation enthalpies by 0.1 eV per atom on average. Its competing phases and elements may have used any of our builds. Put on one zero, their energies agreed within 0.13 meV per atom in nine of ten, but about one magnetic run in fifty ended in another state."}, "notes": ["The values with spin–orbit coupling rest on a further run, with no atom moved. All the others leave it out.", "The hull is built from a list of measured and predicted phases of these elements, in the same method. Most of those were relaxed by a learned potential and then loosely by DFT, which in a few left the potential's cell as it was.", "The formation energy is relative to bcc Ba, rhombohedral Sm, rhombohedral Sb and O₂ molecules.", "Sm is calculated as trivalent, with its 4f electrons held in the core, so their moment and levels are left out. Its PAW file is pslibrary's, regenerated with an added f projector that was set by agreement with VASP.", "Holding 4f in the core leaves false steps in formation energy from one lanthanide to the next. In our tests against measurement, and relative to La₂O₃, the sesquioxides in plain r²SCAN are bound too weakly by 0.4 eV for each Pr, 0.25 for Nd and 0.1 for Sm, and too strongly by up to 0.1 for Tb to Er and 0.2 for Tm. Gd's and Lu's, with 4f in the valence, are 0.15 and 0.2 too weak on that scale. The steps are smaller in alloys. The energy above the hull mostly cancels these steps. A frozen 4f shell overstates the lanthanides' contraction. In our r²SCAN tests against measured cells, insulators' volumes were typically 2% too large with Pr or Nd and 1 to 2% too small with Dy to Tm, against 0.5% too large with Y, La or Lu. Sm's empty 4f level may really lie below the conduction band, and narrow the gap.", "The gap in r²SCAN is usually too narrow, unless a real 4f level lies inside it.", "Its values with spin–orbit coupling are our DFT code's without it, plus the changes that VASP finds in r²SCAN, since our DFT code can't add it with our PAW files that hold 4f electrons in the core."], "caution": "Some of these results are doubtful; see the notes after them.", "values": {"formation_energy_eV_per_atom": -2.897, "energy_above_hull_meV_per_atom": 0, "band_gap_eV": 4.79, "gap_is_direct": true, "least_direct_gap_eV": 4.79, "density_g_per_cm3": 6.86, "volume_Å3_per_atom": 15.55, "magnetic_order_without_4f_moments": "none", "formation_energy_with_spin_orbit_eV_per_atom": -2.889, "band_gap_with_spin_orbit_eV": 4.78, "least_direct_gap_with_spin_orbit_eV": 4.78, "dimensions_of_bonding": 3, "is_polar": false, "nearest_neighbours_Å": {"Sb–O": 1.99, "Sm–O": 2.28, "Ba–O": 3.02}, "neighbours": {"Ba": "12 O at 3.02 Å [BaO₁₂ cuboctahedron]", "Sm": "6 O at 2.28 Å [SmO₆ octahedron]", "Sb": "6 O at 1.99 Å [SbO₆ octahedron]", "O": "1 Sb at 1.99 Å, 1 Sm at 2.28 Å and 4 Ba at 3.02 Å"}, "shortest_distances_of_other_pairs_Å": {"Ba–Sm": 3.7, "Ba–Sb": 3.7}, "lowest_mixture_of_other_formulas": [{"formula": "Ba4Sb2O9", "space_group": "P6_3/m", "share_of_atoms": 0.375, "formation_energy_eV_per_atom": -2.485, "structure_is_by_analogy": true}, {"formula": "Ba4SmSbO8", "space_group": "Cmmm", "share_of_atoms": 0.35, "formation_energy_eV_per_atom": -2.863, "structure_is_by_analogy": true}, {"formula": "Sm3SbO7", "space_group": "Cmcm", "share_of_atoms": 0.275, "formation_energy_eV_per_atom": -3.175, "structure_is_from": "the Materials Project"}], "energy_above_that_mixture_meV_per_atom": -90}, "measured": ["Measured at an unlisted temperature: a = 8.503 Å (Zeitschrift für anorganische und allgemeine Chemie 510, 194, 1984; COD 1535910). The relaxed volume is 1.2% larger. In the measured cell, the relaxed fractional coordinates put every atom within 0.02 Å of its measured place.", "Measured: density 6.901 g/cm³.", "Measured: volume 15.37 Å³/atom (diffraction)."], "structure": {"cell": {"a": 8.537}, "sites": [["Ba", "8c", 0.25, 0.25, 0.25], ["Sm", "4a", 0, 0, 0], ["Sb", "4b", 0.5, 0.5, 0.5], ["O", "24e", 0.267, 0, 0]], "relaxed_in": "r²SCAN", "before_relaxation": {"source": "a measured one from the Crystallography Open Database", "space_group": "Fm-3m", "cell": {"a": 8.503}, "sites": [["Ba", "8c", 0.25, 0.25, 0.25], ["Sm", "4a", 0, 0, 0], ["Sb", "4b", 0.5, 0.5, 0.5], ["O", "24e", 0.265, 0, 0]]}}, "notes_on_the_results": {"notes": ["A learned potential took the relaxation's first steps, and DFT finished it. Its relaxation looked for no distortion of lower symmetry, except any that an order of spins or orbitals brings. A separate calculation of its harmonic phonons, in the same method, gave an imaginary mode. That may mean that the crystal would distort at 0 K. These values are for the structure as given.", "Through its 12 O, Ba shares faces with 6 Ba, 4 Sm and 4 Sb, and corners with 12 Ba. Through its 6 O, Sm shares faces with 8 Ba, and corners with 6 Sb. Through its 6 O, Sb shares faces with 8 Ba, and corners with 6 Sm.", "Another structure of this formula, one built by analogy with a form of Ba₂NdSbO₆, in space group R-3, lies 2 meV per atom below the crystal, which counts as a tie, and has nearly the same volume.", "The relaxed crystal is itself among the listed phases, one from the Materials Project, and the Materials Project or the COD lists a sample in its space group.", "No moments survive from a start with parallel spins.", "The band gap is direct, at Γ.", "In VASP's r²SCAN, the gap with spin–orbit coupling is 4.77 eV, against 4.78 eV without it."]}, "run_times": {"relaxation_and_ground_state": ["Our DFT code, r²SCAN single point, 2 runs (10 atoms): 3 s (4×4×4 k-mesh, spin-polarised) and 3 s (6×6×6 k-mesh) on 4 vCPUs (AMD EPYC 9R45).", "Our DFT code, r²SCAN relaxation (10 atoms, 4×4×4 k-mesh, 5 steps): 7 s on 4 vCPUs (Intel Xeon 6975P-C).", "Our DFT code, r²SCAN single point with band energies, 2 runs (10 atoms, 4×4×4 k-mesh): 5 s (bands at 32 k-points) and 6 s (bands at 2 k-points) on 4 vCPUs."]}}